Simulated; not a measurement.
{"formula": "CsIO3", "space_group": "R3m", "property": "relaxed structure and ground state", "method": {"name": "vdW-DF2", "program": "VASP 6.6.1", "in_general": "The crystal is relaxed with density functional theory in VASP, a plane-wave PAW code, using vdW-DF2, a nonlocal van der Waals functional, with spin. DFT starts from a learned potential's guess (PET-MAD or PET-OMat) where that lies near the starting structure, and from the starting structure too where the guess goes far. A few collinear magnetic orders are tried wherever a moment survives, and the relaxation keeps the starting symmetry unless such an order lowers it. All this is at 0 K, for perfectly ordered crystals, without zero-point energy, spin–orbit coupling or a Hubbard U. VASP gives the energies, forces and stresses, and our own optimiser moves the atoms and the cell, with the stress corrected for the finite cutoff."}, "values": {"volume_Å3_per_atom": 22.0, "density_g_per_cm3": 4.65, "formation_energy_eV_per_atom": -1.095, "band_gap_eV": 2.98, "least_direct_gap_eV": 2.98, "magnetic_order": "none"}, "structure": {"cell": {"a": 6.734, "c": 8.405}, "sites": [["Cs", "3a", 0, 0, 0], ["I", "3a", 0, 0, 0.4829], ["O", "9b", 0.1418, 0.8582, 0.3816]], "relaxed_in": "vdW-DF2", "starting_structure": "a calculated one from the Open Quantum Materials Database", "before_relaxation": {"space_group": "R3m", "cell": {"a": 6.53, "c": 8.004}, "sites": [["Cs", "3a", 0, 0, 0], ["I", "3a", 0, 0, 0.4803], ["O", "9b", 0.1435, 0.8565, 0.373]]}}, "notes_on_the_results": {"notes": ["Relaxed CsIO₃: space group R3m, 5 atoms in the primitive cell, 22.00 Å³ per atom, 4.65 g/cm³", "Neighbours: Cs has 12 O (3 at 3.28, 6 at 3.40 and 3 at 3.61 Å) [CsO₁₂ cuboctahedron]. I has 3 O at 1.86 Å [IO₃ trigonal pyramid]. O has 1 I at 1.86 Å and 4 Cs (1 at 3.28, 2 at 3.40 and 1 at 3.61 Å).", "Formation energy: −1.095 eV per atom, from bcc Cs (space group Im-3m), solid I₂ (space group Cmce) and O₂ molecules.", "Magnetism: no moments survive from a start with parallel spins.", "Band gap (vdW-DF2): 2.98 eV, direct, at the zone-boundary point k = (0, 0, 1.5). Here k is in the reciprocal axes of the conventional cell."]}, "run_times": {"this_calculation": ["VASP, vdW-DF2 single point, 2 runs (5 atoms): 16 s (196 k-points) and 20 s (54 k-points, spin-polarised, light settings) on 16 vCPUs (AMD EPYC).", "The learned potential PET-OMat, finite-difference Hessian to precondition DFT's relaxation (5 atoms): 7 s on 4 vCPUs (Intel Xeon).", "VASP, vdW-DF2 relaxation (5 atoms, 54 k-points, 6 steps): 54 s on 16 vCPUs (AMD EPYC).", "VASP, vdW-DF2 single point with band energies (5 atoms, 108 k-points, bands at 86 k-points): 36 s on 16 vCPUs (AMD EPYC).", "Together these used 34 vCPU-minutes."]}}